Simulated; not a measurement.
{"formula": "CdVO3", "space_group": "Pnma", "property": "altermagnetism and spin splitting", "method": {"name": "r²SCAN+U (U = 1 eV on V)", "program": "dft", "known_error": "Its classing of a given order agreed with a second analysis for all 137 antiferromagnets in our tests, and r²SCAN overstated the largest splitting by 40% in the one metal that we set against photoemission (Yang et al., arXiv:2405.12575)."}, "notes": ["The remaining notes are on the crystal's structure and ground state.", "r²SCAN+U can choose the wrong magnetic order, or give one to a crystal that really has none.", "A U can give moments to a compound with one d electron that really has none, as it does the metal SrVO₃, and VO₂, whose ions really pair."], "caution": "The crystal's structure or ground state is in some doubt; see the notes after the results.", "values": {"is_altermagnet": true, "largest_spin_moment_within_a_sphere_μB": 0.79, "wave_type": "d", "mean_splitting_in_the_top_1_eV_of_filled_states_eV": 0.015, "mean_splitting_in_the_bottom_1_eV_of_empty_states_eV": 0.008, "largest_splitting_in_those_filled_states_eV": 0.072, "is_clearly_below_other_sorts_of_order": true, "best_other_order_less_best_altermagnet_meV_per_magnetic_atom": 6.7}, "structure": {"cell": {"a": 5.294, "b": 7.655, "c": 5.264}, "sites": [["Cd", "4c", 0.0368, 0.25, 0.4946], ["V", "4a", 0, 0, 0], ["O", "4c", 0.4694, 0.25, 0.589], ["O", "8d", 0.2151, 0.546, 0.6934]], "relaxed_in": "r²SCAN+U (U = 1 eV on V)", "starting_structure": "a calculated one from the Materials Project"}, "ground_state": {"method": "r²SCAN+U", "program": "dft", "energy_above_hull_meV_per_atom": 45, "magnetic_order": "antiferromagnetic"}, "notes_on_the_results": {"notes": ["In the calculated order, spins are parallel out to 3.73 Å, and opposed in all of the V–V pairs at 3.83 Å and in none at 5.26 Å. The real crystal's pattern can be another.", "It is an altermagnet, of d-wave type. No translation or inversion takes one spin's atoms to the other's, but a twofold screw rotation does. So the two spins' bands are split, with a sign that changes across two surfaces through Γ. Of the orders that were searched, the best that isn't an altermagnet lies 6.7 meV per V higher. That compares the best order of each sort on the structure and k-points of the search's rougher runs, and so leaves out what each gains by relaxing. An order that alternates from cell to cell is no altermagnet. For each of the 7 distinct ways to double the cell, the one that is most like this order was also run, with no atom moved from this order's own relaxed structure. The lowest of those, which alternates across the (010) planes, lies 10 meV per V higher. The energy that is given for the best other order counts the lowest of the doubled cells too.", "The splittings leave out spin–orbit coupling, and are between each band and the same band of the other spin at its k-point. A mean splitting is over a mesh of 1,009 k-points that is skewed to keep off the planes where symmetry allows no splitting. The largest splitting found in the top 1 eV of the filled states is 0.072 eV, between −0.25 and −0.18 eV from the valence top, at a point near k = (0.19, 0.31, 0). Bands are paired in order of energy, which understates a splitting where they cross. Here k is in the reciprocal axes of the conventional cell.", "The remaining notes are on the crystal's structure and ground state.", "The crystal lies 45 meV per atom above another structure of this formula, a measured one (COD 1521695) in space group Pnma too but with its atoms arranged differently."]}, "run_times": {"this_property": ["r²SCAN+U single point with band energies (20 atoms, 200 k-points, bands at 504 k-points, spin-polarised): 56 s on 16 vCPUs (AMD EPYC).", "r²SCAN+U single point, 8 runs (spin-polarised): from 15 s (20 atoms, 128 k-points) to 99 s (40 atoms, 64 k-points) on 16 vCPUs (AMD EPYC), summing to 5.5 min.", "Together these used 1.7 vCPU-hours."]}}